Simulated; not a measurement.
{"formula": "Ba4TiN4", "space_group": "P-1", "property": "point defect", "of": {"defect": "interstitial N"}, "method": {"name": "DD-RSH-CAM supercell at one k-point, with the atoms held where r²SCAN left them after a search in PBEsol, and corrected for its size", "program": "VASP 6.6.1, with our DFT code for the band gap and the permittivities, and pydefect 0.10.1 for the correction"}, "notes": ["Charges from +1 to −3 were calculated, in a supercell of 54 atoms whose images lie 10.7 Å apart. There, at one mean-value k-point, away from Γ, VASP relaxed 18 defect structures with PBEsol, and then, with r²SCAN, the best at each charge that the defect held. A relaxation stops, often at its first step in the second functional, once it is predicted to gain under 4 meV more in the first or 8 meV in the second, and that gain is counted. One that runs out of steps may have up to 50 meV left. The size correction (after Kumagai and Oba) uses a static permittivity of 21 to 31 by axis.", "Each charge's spin was chosen at a k-point that splits degenerate levels, and in PBEsol unless another came close there, so a higher one may be the true one. Only its likeliest places were calculated, so a lower one may have been missed. Only the nearest neighbours are listed, so longer bonds may be left out.", "The remaining notes are on the crystal's structure and ground state.", "The gap in r²SCAN is typically 20 to 30% too narrow, by our tests."], "caution": "Some of these results are doubtful; see the notes after them.", "structure": {"cell": {"a": 6.716, "b": 6.79, "c": 9.646, "alpha": 72.2, "beta": 79.42, "gamma": 66}, "sites": [["Ba", "2i", 0.2114, 0.005, 0.0617], ["Ba", "2i", 0.2471, 0.7304, 0.4604], ["Ba", "2i", 0.2697, 0.0766, 0.6542], ["Ba", "2i", 0.2914, 0.5245, 0.8797], ["Ti", "2i", 0.2312, 0.3381, 0.2562], ["N", "2i", 0.035, 0.1746, 0.3177], ["N", "2i", 0.0755, 0.6388, 0.1373], ["N", "2i", 0.4004, 0.3141, 0.4113], ["N", "2i", 0.4591, 0.1807, 0.1267]], "relaxed_in": "r²SCAN", "starting_structure": "a calculated one from the Materials Project"}, "values": {"host_band_gap_eV": 1.91, "stable_charges": [1, 0, -1], "transition_levels": [{"charges": "+1/0", "above_valence_band_eV": 0.82, "below_conduction_band_eV": 1.09}, {"charges": "0/-1", "above_valence_band_eV": 1.25, "below_conduction_band_eV": 0.67}]}, "ground_state": {"method": "r²SCAN", "program": "our DFT code", "energy_above_hull_meV_per_atom": 44, "magnetic_order": "none"}, "notes_on_the_results": {"notes": ["VASP then ran DD-RSH-CAM on five of the defect's structures and on the perfect cell, with the atoms held. Those are the states that were stable in r²SCAN or might become so, and the hybrid hasn't tested any other charge. The valence-band top is the perfect cell's highest level, moved by r²SCAN's step from its k-point to the true top, and the gap of 1.9 eV is DD-RSH-CAM's by our DFT code. DD-RSH-CAM's share of exact exchange falls from 100% at short range to 14% at long range, which is the inverse of the crystal's electronic permittivity, and is half way between at 0.4 Å. Where a band edge is made of d levels whose shell isn't full, DD-RSH-CAM's gap can be far too wide: by 1 to 3 eV in the monoxides from MnO to NiO (Liu et al., 2020, J. Phys.: Condens. Matter 32, 015502). In our tests it is 0.7 eV too wide in TiO₂, whose shell is empty, and in LiCoO₂, whose cobalt has no moment, it is 6.5 eV where HSE06 gives 4.2.", "As the Fermi level rises through the gap, the defect's charge goes from +1 to 0, then −1. (+1/0) lies 0.82 eV above the valence-band top and 1.09 eV below the conduction-band bottom. (0/−1) lies 1.25 eV above the valence-band top and 0.67 eV below the conduction-band bottom.", "Counting from the valence-band top, the study from r²SCAN's energies, in HSE06's gap of 1.7 eV, has (+1/0) at 0.56 eV; (0/−1) at 0.96 eV. That puts (+1/0) 1.12 eV and (0/−1) 0.71 eV below HSE06's conduction-band bottom.", "At a charge of −1, it has 1 N at 1.36 Å. At a charge of 0, with one unpaired electron and 75% of the atoms' spin on two N, it has 1 N at 1.31 Å. At a charge of +1, with two unpaired electrons and 73% of the atoms' spin on two N, it has 1 N at 1.28 Å.", "At a charge of +1, DD-RSH-CAM leaves a force of 1.4 eV/Å, net of any in the perfect cell, on an atom, so that state might gain up to some tenths of an eV by relaxing."], "on_the_method": {"known_error": "This sort of defect wasn't checked systematically, but donors' levels deeper than 0.1 eV were 0.4 eV from measured ones on average, and anion vacancies' 0.2 eV."}}, "run_times": {"this_property": ["Our DFT code, r²SCAN DFPT permittivity and Born charges with their ground state (18 atoms, 75 k-points, further k-points of its own for the field's response): 1.8 min on 16 vCPUs (Intel Xeon).", "Our DFT code, RPA@r²SCAN dielectric matrix at one q-point with its ground state (18 atoms, 4 k-points, 1,593 empty bands, 150 eV screening cutoff): 42 s on 16 vCPUs (AMD EPYC).", "Our DFT code, DD-RSH-CAM single point (18 atoms, 48 k-points): 1.8 min on 32 vCPUs (AMD EPYC).", "Our DFT code, DD-RSH-CAM's screened stand-in single point with band energies (18 atoms, 48 k-points, bands at 1 k-point): 4.6 min on 32 vCPUs (Intel Xeon).", "Our DFT code, r²SCAN single point (18 atoms, 24 k-points): 18 s on 4 vCPUs (Intel Xeon).", "Our DFT code, HSE06 single point with band energies (18 atoms, 48 k-points, bands at 1 k-point): 2.6 min on 32 vCPUs (Intel Xeon).", "Our DFT code, r²SCAN single point with band energies (18 atoms, 60 k-points, bands at 4 k-points): 10 s on 16 vCPUs (Intel Xeon).", "Our DFT code, r²SCAN DFPT Γ-point phonons, permittivity and Born charges with their ground state (18 atoms, 75 k-points, further k-points of its own for the field's response): 91 s on 16 vCPUs (AMD EPYC).", "pydefect, finite-size charge corrections, 24 runs: 2 to 5 s each on 4 vCPUs, summing to 81 s.", "Its runs, timed or not, include those on the perfect crystal, and the semilocal search for the defect's structures."]}}